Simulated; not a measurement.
{"material": "MgBr₂ on HfSe₂, antiparallel", "series": ["One layer on HfSe₂, antiparallel, on a common lattice: the upper layer changes", "MgBr₂ on one layer, antiparallel, on a common lattice: the lower layer changes"], "method": "Plane-wave PAW DFT in VASP, with static nuclei and a dipole correction, for a free-standing stack. It's relaxed in r²SCAN+rVV10 at 380 eV and 12×12 k-points, and again in each of rev-vdW-DF2, optB86b-vdW and LDA, on that method's own lattice. The layers are strained to one lattice, at which their tensions cancel, so there is no moiré. HSE06-D3(BJ) gives single points on the r²SCAN+rVV10 structures, at 350 eV and 9×9 k-points. Levels are generalised Kohn–Sham ones, on the mesh and the lines of symmetry, or for HSE06 on its mesh and at the main method's edges and valleys. Spin–orbit coupling is left out unless it's named, and starts with spin were tried in r²SCAN+rVV10. Each layer's type of structure is assumed, and it may never have been made in that form. The whole upper layer is shifted along the cell's long diagonal, and at each shift only its mean place in the plane is held. Each stacking keeps its symmetry, which in the hollows is threefold. Barriers and stresses are read from a Fourier series through those energies and slopes. Real bilayers switch by moving their walls, so the barrier gives no coercive field. The FFT grids are set by hand, so that compared runs share them, and VASP warns wherever one is under its accurate size.", "definitions": "In the eclipsed stacking the facing anions lie over each other, and the hollow ones are a third and two thirds of the cell's long diagonal from it. A stacking's letters are its planes' sites from the bottom, with capitals for the anions and a space between layers. Two layers are parallel if the sites run the same way from the first plane of each to its second. The binding energy is against the layers alone on the same lattice, per area of one interface, and a spacing is between the facing planes of atoms. The potential's step is the electrostatic potential in the vacuum above less that below, and so is positive where the dipole points up. An electron's vacuum level is that much higher below than above. The polarisation is the dipole per area, which is ε₀ times the step. The moved electrons are those that cross the middle of a gap as the layers are put together.", "known_errors": ["Against measurements, r²SCAN+rVV10's mean absolute error, as a share of their mean, is 16% for the steps of BN's and four dichalcogenides' parallel stacks of 2 to 6 layers (chiefly Wang et al., arXiv:2108.07659, and Cao et al., arXiv:2407.20303; 14 values, mostly too low; 18% in changes between like cases, with 13 of 16 the right way; mark met); 2.8% for a BN bilayer's steps up to 1.7 GPa (arXiv:2609.30491; 5 values, mostly too high; 13% in changes between like cases, with 10 of 10 the right way; mark met); 6% for the splittings at K between the layers of WSe₂ (2 values; 36% in changes between like cases, with 1 of 1 the right way; mark met); 7% for bilayers' shear modes (10 values, mostly too low; 29% in changes between like cases, with 4 of 4 the right way; mark met); 6% for their breathing modes (7 values, mostly too low; 48% in changes between like cases, with 5 of 5 the right way; mark met); 51% for a shear wall's width in WS₂ (Weston et al., arXiv:1911.12664, who don't define it; 1 value, too high; mark missed); 0.3% for hexagonal layers' lattice constants, against their bulk crystals' (11 values, mostly too high; 2.2% in changes between like cases, with 53 of 53 the right way; mark met); 1.6% for the distances between layers' middles, against their bulk crystals' (13 values, mostly too high; 3.4% in changes between like cases, with 67 of 67 the right way; mark met). The marks are our own, and were set beforehand.", "Barriers and binding energies weren't checked against measurements. In an early sample of these bilayers, the bridge's energy differs from the RPA's by 6% (40 cases, and 30% at worst) in r²SCAN+rVV10, and by 77% (40 cases, mostly above, and 124% at worst) in HSE06-D3(BJ). Neither the RPA nor HSE06-D3(BJ) has its own spacings, on which that energy depends steeply.", "The LDA has no long-range dispersion. Its binding energies in an early sample of bilayers differ from r²SCAN+rVV10's by 34% (144 cases, mostly below, and 50% at worst).", "In an early sample, Quantum ESPRESSO differs from VASP by 7% (47 cases, mostly below, and at worst −9.9 against +1.9 mV) in the step, and 11% (56 cases, mostly below, and 18% at worst) in the bridge's energy. Each such percentage is the sum of the differences' sizes over the sum of the values'. A later case can differ by more than the sample's worst.", "A Janus layer's own step differs between the codes through Quantum ESPRESSO's potentials, which were made for PBE. In one MoSSe layer its step is 11% under VASP's with PseudoDojo's and 5% over with SG15's, while harder potentials move VASP's by under 2%.", "Band edges and gaps weren't checked against measurements. These methods' gaps, HSE06's included, are usually under a free layer's quasiparticle gap."], "layers_from_the_bottom": [{"layer": "HfSe₂", "structure": "octahedral (T)", "r²SCAN+rVV10": {"own_lattice_constant_A": 3.748, "strain_percent": 0.68, "size_of_its_own_step_V": 0.0}}, {"layer": "MgBr₂", "structure": "octahedral (T)", "r²SCAN+rVV10": {"own_lattice_constant_A": 3.821, "strain_percent": -1.23, "size_of_its_own_step_V": 0.0}}], "symmetry": "The two hollow stackings aren't related by symmetry, so they can differ in energy, and their dipoles needn't be opposite.", "lattice_constant_A": {"r²SCAN+rVV10": 3.774, "rev-vdW-DF2": 3.769, "optB86b-vdW": 3.763, "LDA": 3.703}, "binding_energy_in_the_lower_hollow_meV_per_A2": {"r²SCAN+rVV10": 13.57, "LDA": 9.0}, "stackings": {"first hollow": {"sites": "AbC AcB", "spacing_A": {"r²SCAN+rVV10": 3.254, "rev-vdW-DF2": 3.191, "optB86b-vdW": 3.195, "LDA": 3.058}, "potential's_step_mV": {"r²SCAN+rVV10": 110.2, "rev-vdW-DF2": 133.1, "optB86b-vdW": 130.9, "LDA": 164.7, "HSE06-D3(BJ)": 86.0}, "upward_force_left_on_the_upper_layer_eV_per_A_per_cell": {"HSE06-D3(BJ)": -0.078}, "electrons_moved_up_1e12_per_cm2": {"r²SCAN+rVV10": [-2.53]}, "shear_mode_of_rigid_layers_per_cm": {"r²SCAN+rVV10": 13.9, "optB86b-vdW": 14.3, "LDA": 15.3}, "breathing_mode_of_rigid_layers_per_cm": {"r²SCAN+rVV10": 28.8, "rev-vdW-DF2": 29.6, "optB86b-vdW": 29.6, "LDA": 30.8}, "gap_eV": {"r²SCAN+rVV10": 1.026, "rev-vdW-DF2": 0.615, "rev-vdW-DF2 with spin–orbit coupling": 0.428, "optB86b-vdW": 0.607, "LDA": 0.4, "HSE06": 1.382}, "valence_and_conduction_edges_against_the_vacuum_above_eV": {"r²SCAN+rVV10": [-5.868, -4.841], "rev-vdW-DF2": [-5.632, -5.017], "rev-vdW-DF2 with spin–orbit coupling": [-5.44, -5.012], "optB86b-vdW": [-5.586, -4.979], "LDA": [-5.494, -5.094], "HSE06": [-6.088, -4.706]}, "their_places": {"r²SCAN+rVV10": ["Γ, with 100% and 0% on the layers from the bottom", "M, with 100% and 0% on the layers from the bottom"], "rev-vdW-DF2 with spin–orbit coupling": ["Γ, with 100% and 0% on the layers from the bottom", "M, with 100% and 0% on the layers from the bottom"], "HSE06": ["Γ, with 100% and 0% on the layers from the bottom", "M, with 100% and 0% on the layers from the bottom"]}}, "second hollow": {"sites": "AbC BaC", "energy_over_the_first_hollow_meV_per_cell": {"r²SCAN+rVV10": 6.46, "LDA": 11.24, "HSE06-D3(BJ)": 9.54}, "spacing_A": {"r²SCAN+rVV10": 3.305, "rev-vdW-DF2": 3.249, "optB86b-vdW": 3.25, "LDA": 3.139}, "potential's_step_mV": {"r²SCAN+rVV10": 74.1, "rev-vdW-DF2": 82.3, "optB86b-vdW": 81.7, "LDA": 84.6, "HSE06-D3(BJ)": 56.7}, "upward_force_left_on_the_upper_layer_eV_per_A_per_cell": {"HSE06-D3(BJ)": -0.077}, "electrons_moved_up_1e12_per_cm2": {"r²SCAN+rVV10": [-1.69]}, "shear_mode_of_rigid_layers_per_cm": {"r²SCAN+rVV10": 12.1, "optB86b-vdW": 12.0, "LDA": 11.5}, "breathing_mode_of_rigid_layers_per_cm": {"r²SCAN+rVV10": 28.4, "rev-vdW-DF2": 29.1, "optB86b-vdW": 29.2, "LDA": 29.2}, "gap_eV": {"r²SCAN+rVV10": 1.019, "rev-vdW-DF2": 0.608, "rev-vdW-DF2 with spin–orbit coupling": 0.42, "optB86b-vdW": 0.6, "LDA": 0.388, "HSE06": 1.377}, "valence_and_conduction_edges_against_the_vacuum_above_eV": {"r²SCAN+rVV10": [-5.895, -4.875], "rev-vdW-DF2": [-5.672, -5.064], "rev-vdW-DF2 with spin–orbit coupling": [-5.48, -5.059], "optB86b-vdW": [-5.625, -5.025], "LDA": [-5.557, -5.169], "HSE06": [-6.11, -4.733]}, "their_places": {"r²SCAN+rVV10": ["Γ, with 100% and 0% on the layers from the bottom", "M, with 100% and 0% on the layers from the bottom"], "rev-vdW-DF2 with spin–orbit coupling": ["Γ, with 100% and 0% on the layers from the bottom", "M, with 100% and 0% on the layers from the bottom"], "HSE06": ["Γ, with 100% and 0% on the layers from the bottom", "M, with 100% and 0% on the layers from the bottom"]}}, "bridge": {"sites": "midway between the hollows", "energy_over_the_first_hollow_meV_per_cell": {"r²SCAN+rVV10": 14.87, "LDA": 16.86, "HSE06-D3(BJ)": 20.83}, "spacing_A": {"r²SCAN+rVV10": 3.367, "LDA": 3.204}, "potential's_step_mV": {"r²SCAN+rVV10": 92.9, "LDA": 129.6, "HSE06-D3(BJ)": 72.6}, "upward_force_left_on_the_upper_layer_eV_per_A_per_cell": {"HSE06-D3(BJ)": -0.073}}, "eclipsed": {"sites": "AbC CbA", "energy_over_the_first_hollow_meV_per_cell": {"r²SCAN+rVV10": 60.66, "LDA": 52.97, "HSE06-D3(BJ)": 90.32}, "spacing_A": {"r²SCAN+rVV10": 3.831, "rev-vdW-DF2": 3.754, "optB86b-vdW": 3.746, "LDA": 3.677}, "potential's_step_mV": {"r²SCAN+rVV10": 82.9, "rev-vdW-DF2": 109.0, "optB86b-vdW": 110.1, "LDA": 122.2, "HSE06-D3(BJ)": 67.3}, "upward_force_left_on_the_upper_layer_eV_per_A_per_cell": {"HSE06-D3(BJ)": -0.068}}}, "sliding_between_the_hollows": {"change_in_the_step_from_the_first_to_the_second_mV": {"r²SCAN+rVV10": -36.1, "rev-vdW-DF2": -50.8, "optB86b-vdW": -49.2, "LDA": -80.0, "HSE06-D3(BJ)": -29.3}, "half_the_change_in_polarisation_pC_per_m": {"r²SCAN+rVV10": 0.16, "rev-vdW-DF2": 0.225, "optB86b-vdW": 0.218, "LDA": 0.354, "HSE06-D3(BJ)": 0.13}, "methods_agree_on_that_change's_sign": "yes", "methods_agree_on_the_lower_hollow": "yes", "barrier_from_the_lower_hollow_meV_per_cell": {"r²SCAN+rVV10": 15.03, "LDA": 17.41}, "barrier_from_the_lower_hollow_meV_per_A2": {"r²SCAN+rVV10": 1.218, "LDA": 1.466}, "barrier_from_the_higher_hollow_meV_per_cell": {"r²SCAN+rVV10": 8.57, "LDA": 6.17}, "largest_shear_stress_out_of_the_lower_hollow_MPa": {"r²SCAN+rVV10": 262.0, "LDA": 310.0}}, "r²SCAN+rVV10_along_the_long_diagonal": {"shift_from_the_eclipsed_stacking_A": [0.0, 1.089, 2.179, 2.723, 3.268, 3.813, 4.358, 5.447], "energy_meV_per_cell": [60.66, 38.43, 0.0, 7.79, 14.87, 11.86, 6.46, 39.28], "spacing_A": [3.831, 3.598, 3.254, 3.314, 3.367, 3.344, 3.305, 3.607], "potential's_step_mV": [82.9, 93.6, 110.2, 104.2, 92.9, 79.9, 74.1, 85.6]}, "r²SCAN+rVV10_structure_in_the_first_hollow": {"cell_A": [[3.2682, -1.8869, 0.0], [3.2682, 1.8869, 0.0], [0.0, 0.0, 24.0]], "fractional_positions": {"Se": "0.0000 0.0000 0.3046; 0.6667 0.6667 0.4335", "Hf": "0.3333 0.3333 0.3691", "Br": "0.0000 0.0000 0.5691; 0.3333 0.3333 0.6954", "Mg": "0.6667 0.6667 0.6323"}}, "run_times": ["r²SCAN+rVV10 relaxation in VASP, 15 runs (3 to 6 atoms): 65 to 424 s each on 8 vCPUs (AMD EPYC, Intel Xeon).", "r²SCAN+rVV10 relaxation in VASP, 6 runs (6 atoms): 298 to 550 s each on 16 vCPUs (AMD EPYC, Intel Xeon).", "r²SCAN+rVV10 single point and bands in VASP, 2 runs (6 atoms): 174 to 247 s each on 16 vCPUs (AMD EPYC).", "r²SCAN+rVV10 single points in VASP, 2 runs (6 atoms): 368 to 687 s each on 8 vCPUs (AMD EPYC, Intel Xeon).", "rev-vdW-DF2 relaxation in VASP, 18 runs (3 to 6 atoms): 18 to 288 s each on 8 vCPUs (AMD EPYC, Intel Xeon).", "rev-vdW-DF2 single point and bands in VASP, 2 runs (6 atoms): 71 to 88 s each on 8 vCPUs (AMD EPYC, Intel Xeon).", "rev-vdW-DF2 single point and bands with spin–orbit coupling in VASP, 2 runs (6 atoms): 216 to 350 s each on 16 vCPUs (AMD EPYC).", "rev-vdW-DF2 single points in VASP, 2 runs (6 atoms): 194 to 236 s each on 8 vCPUs (AMD EPYC, Intel Xeon).", "optB86b-vdW relaxation in VASP, 18 runs (3 to 6 atoms): 33 to 328 s each on 8 vCPUs (AMD EPYC, Intel Xeon).", "optB86b-vdW single point and bands in VASP, 2 runs (6 atoms): 112 to 199 s each on 8 vCPUs (AMD EPYC).", "optB86b-vdW single points in VASP, 2 runs (6 atoms): 269 to 289 s each on 8 vCPUs (AMD EPYC).", "LDA relaxation in VASP, 18 runs (3 to 6 atoms): 17 to 379 s each on 8 vCPUs (AMD EPYC, Intel Xeon).", "LDA single point and bands in VASP, 2 runs (6 atoms): 57 to 74 s each on 8 vCPUs (AMD EPYC).", "LDA single points in VASP, 2 runs (6 atoms): 148 to 157 s each on 8 vCPUs (AMD EPYC, Intel Xeon).", "HSE06-D3(BJ) single point in VASP, 4 runs (6 atoms): 699 to 1,075 s each on 32 vCPUs (AMD EPYC, Intel Xeon).", "r²SCAN+rVV10 single points with spin in VASP, 2 runs (6 atoms): 185 to 227 s each on 8 vCPUs (AMD EPYC, Intel Xeon).", "r²SCAN+rVV10 single points of the layers, together and alone, in VASP, 2 runs (6 atoms): 144 to 272 s each on 8 vCPUs (AMD EPYC)."]}